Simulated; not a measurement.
{"formula": "ScB9N", "space_group": "R-3m", "property": "dilute substitutional solute", "of": {"solute": "Si"}, "method": {"name": "r²SCAN supercell, relaxed in a fixed cell and corrected for its strain", "program": "dft", "known_error": "In pure non-magnetic metals, plain r²SCAN missed 22 measured heats of solution by 0.13 eV on average and up to 0.5, 32 changes of volume by 0.6 Å³ and up to 3.8, with transition metals' the worst, and 18 bindings with a vacancy by 0.07 eV and up to 0.2, and all three heats at saturation were 0.3 to 0.7 eV too high; no compound was checked."}, "notes": ["One atom of Si took the place of one of Sc or B or N in a supercell of 88 atoms that repeats every 9.2 Å, and the atoms were relaxed in the fixed cell. Each of five unlike sites was calculated.", "An element's sites are numbered in the order in which the structure lists them."], "values": {"replaces": "Sc", "heat_of_solution_from_its_element_eV": 1.76, "chemical_potential_of_the_replaced_atom_for_that_heat_from_its_element_eV": -3.3, "heat_of_solution_at_saturation_eV": 1.94, "change_of_volume_Å3_per_solute_atom": 0.6}, "structure": {"cell": {"a": 5.455, "c": 20.23}, "sites": [["Sc", "6c", 0, 0, 0.1967], ["B", "18h", 0.1081, 0.8919, 0.0678], ["B", "18h", 0.1086, 0.8914, 0.5351], ["B", "18h", 0.1565, 0.8435, 0.6816], ["N", "6c", 0, 0, 0.3043]], "relaxed_in": "r²SCAN", "starting_structure": "a guess, made by putting other elements into another crystal's structure, and relaxing or resizing it with learned potentials"}, "ground_state": {"method": "r²SCAN", "program": "dft", "energy_above_hull_meV_per_atom": 0, "magnetic_order": "none"}, "notes_on_the_results": {"notes": ["Its heat of solution on Sc is 1.76 eV, counted from Si (space group Fd-3m). That is for the growth of the host that favours the solute most, with a chemical potential, counted from the element at 0 K, of −3.30 eV for Sc, in equilibrium with elemental B and solid BN from the Materials Project. The heat would be 3.10 eV on B2, 3.36 eV on B3, 3.45 eV on B1 and 4.50 eV on N, in the growth that favours each. So those differences needn't be site preferences. The Si prefers the site of Sc to that of B2 by 1.43 eV where the host is grown poorest in Sc, the site of Sc to that of B2 by 0.54 eV where it is poorest in B, and the site of Sc to that of B2 by 0.77 eV where it is poorest in N. At saturation the heat on Sc is 1.94 eV, with chemical potentials, counted from the elements at 0 K, of −0.17 eV for Si and −3.30 eV for Sc, in equilibrium with elemental B, solid BN from the Materials Project and solid SiB₃ from the Materials Project. The higher the heat at saturation, the less dissolves.", "With the Si on Sc, relaxing moves the nearest atoms: 1 N by 0.16 Å inwards; 3 B by 0.07 Å inwards. The Si stays on the site, and as nearest neighbours has 1 N at 2.02 Å and 3 B at 2.43 Å. By the cell's stress and the host's bulk modulus, each atom of Si would swell the crystal by 0.6 Å³, or 7% of a mean atom's volume. This state has no moments, and no run started with one on the solute.", "On B2 the Si would change the volume by +9.3 Å³, and has 5 B at 1.83 to 1.97 Å. On B3 it would change the volume by +9.5 Å³, and has 1 N at 1.65 Å and 5 B at 1.96 Å. On B1 it would change the volume by +9.6 Å³, and has 6 B at 1.80 to 1.99 Å. On N it would change the volume by +18.5 Å³, and has 3 B at 1.81 Å.", "No site between the atoms was calculated. Each cell was relaxed again after the Si had been pushed 0.3 Å off its place, so that no symmetry could hold it. That gained no more than 0.02 eV. A lower form may still have been missed. Zero-point motion and the entropy of vibrations are left out."]}, "run_times": {"this_property": ["Choice of a supercell: 2 s on 16 vCPUs (AMD EPYC).", "r²SCAN single point, 13 runs: from 11 s (22 atoms, 972 k-points) to 3.6 min (88 atoms, 243 k-points) on 16 vCPUs, summing to 16 min.", "r²SCAN relaxation in a fixed cell, 15 runs (88 atoms, 3×3×3 k-mesh): from 21 s (5 steps) to 95 s (6 steps) on 16 vCPUs, summing to 13 min.", "Together these used 7.8 vCPU-hours.", "Its runs, timed or not, include those on the perfect crystal, but not any shared ones behind its elements' energies and its competing phases."]}}